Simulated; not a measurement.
{"formula": "Ba4Si23", "space_group": "Pm-3n", "property": "surface energy and work function", "of": {"face": "(2 1 1)", "terminations": ["Si, with BaSi3 at 0.30 Å beneath it as cut", "Si, with Ba2Si3 at 0.27 Å beneath it as cut"]}, "method": {"name": "r²SCAN on a slab", "program": "dft", "known_error": "In our r²SCAN tests, work functions were 0.2 eV too low on average and up to 0.7 (37 faces of 16 crystals), and five elements' mean surface energies within 21% of measurement; compounds' are untested."}, "notes": ["The surface stress is rough: in our test on one face of a metal, it went from 0.8 to 1.9 N/m with the mesh and the thickness.", "The cut breaks 32.0 Ba–Si (3.32 to 3.97 Å) and 7.6 Si–Si (2.32 to 2.51 Å) bonds per nm², for the two new faces together.", "The slab's two sides differ, so its energy and stress are their means, and any pair of numbers is in the order of the terminations.", "The slab is bare and stoichiometric. A learned potential (PET-OMat) chose its cut and starting positions, from which r²SCAN relaxed it, with its middle held. A reconstruction may have been missed, and no other thickness was tried.", "The remaining notes are on the crystal's structure and ground state.", "The measured crystal that matches it was made under high pressure, and may be only metastable at normal pressure."], "caution": "Some of these results are doubtful; see the notes after them.", "values": {"mean_surface_energy_J_per_m2": 0.5, "work_function_eV": [3.76, 3.16], "mean_tensile_surface_stress_averaged_over_directions_N_per_m": 1.2, "outer_atoms_move_out_from_slab_middle_A": [{"Si": -0.52}, {"Si": -0.04}]}, "structure": {"cell": {"a": 10.354}, "sites": [["Ba", "2a", 0, 0, 0], ["Ba", "6c", 0.25, 0, 0.5], ["Si", "6d", 0.25, 0.5, 0], ["Si", "16i", 0.1854, 0.1854, 0.1854], ["Si", "24k", 0, 0.1211, 0.3065]], "relaxed_in": "r²SCAN", "starting_structure": "a measured one from the Crystallography Open Database", "slab": {"atoms": 162, "thickness_A": 12.7, "surface_cell": {"a": 14.64, "b": 17.93, "gamma": 90.0}}}, "ground_state": {"method": "r²SCAN", "program": "dft", "energy_above_hull_meV_per_atom": 71, "magnetic_order": "none"}, "notes_on_the_results": {"notes": ["Relaxing moves Ba atoms by up to 1.4 Å, so the values are of a face that has rearranged, and may no longer end as it was cut.", "Another cut of this face gives 0.56 J/m², as the mean of its two sides."]}, "run_times": {"this_property": ["The learned potential PET-OMat, first guess at the structure, which DFT may not use (54 atoms): 10 s on 4 vCPUs (AMD EPYC).", "The learned potential PET-OMat, screening and relaxations of candidate slabs, 4 runs: from 2.1 min (at most 112 atoms, 1 face) to 4.6 min (at most 200 atoms, 3 faces) on 16 vCPUs (AMD EPYC), summing to 11 min.", "r²SCAN relaxation in a fixed cell, 6 runs (cell with vacuum): from 61 s (54 atoms, 16 k-points, 7 steps) to 9.3 min (162 atoms, 9 k-points, 10 steps) on 16 vCPUs (AMD EPYC), summing to 22 min.", "r²SCAN single point, 9 runs: from 41 s (54 atoms, 252 k-points) to 7.2 min (162 atoms, 16 k-points, cell with vacuum) on 16 vCPUs, summing to 22 min.", "Together these used 15 vCPU-hours.", "These runs were for 6 cuts of its faces together."]}}